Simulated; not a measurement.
{"formula": "WMo5Rh6", "space_group": "Cmmm", "property": "optical response and colour of a metal", "method": {"name": "r²SCAN", "program": "dft", "known_error": "In our tests on 21 metals, its reflectance near 633 nm missed the measured one by 4 percentage points in the median, but by 19 to 28 in copper, TiN and AuAl₂, and in an earlier test by 38 in VN."}, "notes": ["The spectrum is that of independent particles, without local fields or spin–orbit coupling. The free electrons' damping isn't calculated, but taken as 0.1 eV. The transitions between bands are smeared by 0.1 eV, and their lifetimes, which would smooth peaks and dips, are left out.", "A reflectance is a flat surface's at normal incidence, and the colour is that of its mirror reflection in daylight. They and ε are means over polarisations. The film is free-standing and has that mean ε, and the sunlight is AM1.5G. The sphere is far smaller than the wavelength, and a value for a range is a mean over photon energy.", "The lowest plasmon is taken as the first energy at which ε₁ rises through zero with an ε₂ under 2, or under 5 if that zero is sharp. The strongest peak of energy loss can lie far higher. Over 8 eV ε₁ often grazes zero, so the plasmon can be many eV wide, and another zero could have counted. Its energy hasn't been tested against measurement."], "structure": {"cell": {"a": 3.859, "b": 11.579, "c": 7.794}, "sites": [["W", "2a", 0, 0, 0], ["Mo", "2d", 0, 0, 0.5], ["Mo", "4i", 0, 0.3327, 0], ["Mo", "4j", 0, 0.3335, 0.5], ["Rh", "4l", 0, 0.5, 0.2489], ["Rh", "8n", 0, 0.1665, 0.2496]], "relaxed_in": "r²SCAN", "starting_structure": "a calculated one from the Alexandria database"}, "values": {"unscreened_plasma_energy_of_free_electrons_eV": 7.13, "least_unscreened_plasma_energy_over_polarisations_eV": 6.82, "polarisation_of_plasmon_and_onset": "none, as they are those of the mean ε", "lowest_plasmon_eV": 10.03, "interband_onset_eV": null, "reflectance_percent": {"450 nm": 66, "550 nm": 66, "633 nm": 66, "650 nm": 66}, "permittivity_at_633_nm": {"ε1": -4.1, "ε2": 42}, "interband_ε2": {"0.5 eV": 23, "0.75 eV": 28, "1 eV": 38, "1.25 eV": 49, "1.5 eV": 54, "2 eV": 41, "3 eV": 29, "5 eV": 11}, "plasmonic_quality_−ε1/ε2_at_633_nm": 0.1, "colour_CIELAB": {"L*": 85, "a*": 0, "b*": 0, "C*": 0}, "sunlight_absorbed_by_an_opaque_piece_percent": 32, "daylight_through_a_10_nm_film_percent": 9, "width_of_hyperbolic_range_eV": 0.0, "absorption_of_a_small_sphere_in_water_um2_per_um3": {"400 to 700 nm": 7.2, "700 to 1350 nm": 2.9}, "mean_interband_ε2_from_800_to_2500_nm": 39}, "ground_state": {"method": "r²SCAN", "program": "dft", "energy_above_hull_meV_per_atom": 16, "magnetic_order": "none"}, "notes_on_the_results": {"notes": ["The free electrons' plasma energy is 7.13 eV (7.4 along a, 7.1 along b and 6.8 along c). The mean ε₁ first rises through zero at 1.02 eV, but with an ε₂ of 43 that is too damped to count as a plasmon. The lowest zero that is sharp, or has little loss, is the plasmon at 10.03 eV.", "Up to 8 eV, the mean ε₂ of the transitions between bands has a local peak of 54 at 1.5 eV. It is already over 1 at 0.3 eV, the lowest energy that is looked at, so no onset is given. A clear window, in which it stays under 1 just above the plasmon, is looked for only where the plasmon lies under 5 eV.", "At 633 nm, depending on the polarisation, it reflects 68% along a, 68% along b and 62% along c, a contrast of 7 points by the unrounded values.", "The absorption of a small sphere of it in water has no strong, clear peak between 0.5 and 5 eV, but rises to 34 μm² per μm³ by 5 eV. The sphere's plasmon needs ε₁ near −3.5 and a small ε₂.", "From 2.06 eV to 2.81 eV, ε₁ is negative for one polarisation and positive for another, and that is the widest of several such stretches. But to count as hyperbolic it has to be larger in size than ε₂ in both, and no such range is 0.05 eV wide. Within that stretch it comes nearest at 2.60 eV, where ε is −12 + 34i along a, −11 + 35i along b and 5.0 + 30i along c."]}, "run_times": {"this_property": ["r²SCAN single point with independent-particle optics (12 atoms, 400 k-points, 210 bands, k·p interpolation between the k-points): 12 min on 4 vCPUs (Intel Xeon)."]}}